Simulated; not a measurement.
{"formula": "InAlSe3", "space_group": "Cmc2_1", "property": "Raman spectrum", "method": {"name": "harmonic modes at Γ, from force constants by displacements in r²SCAN+rVV10, and Born charges and Raman tensors by perturbation theory in r²SCAN, with Placzek's formula for a powder's areas at 532 nm and 300 K, off resonance", "program": "The DFT code, with our own scripts for the modes, their symmetries and their areas", "known_error": "In our tests on 40 insulators, half of 110 measured Raman lines were met within 1.4%, and nine in ten within 7%; the line of largest area was the one that is measured strongest in 8 of 10 crystals (whose spectra we took from memory), and no efficiency was set against a measured one."}, "notes": ["Strongest means of largest area. Widths aren't calculated, and a narrow line may stand taller.", "Only a few kinds of bond are examined in naming a mode's motion, so it may also stretch others.", "Stability away from Γ wasn't calculated.", "The remaining notes are on the crystal's structure and ground state.", "The gap in r²SCAN+rVV10 is typically 20 to 30% too narrow, by our tests."], "caution": "Some of these results are doubtful; see the notes after them.", "values": {"lines_allowed_by_symmetry": 27, "strongest_line_cm-1": 81, "strongest_line_percent_of_area": 28, "strongest_line_efficiency_1e-9_per_cm_per_sr": 2200, "total_efficiency_1e-9_per_cm_per_sr": 7700, "lines": [{"frequency_cm-1": 34, "symmetry": "A2", "area_percent_of_strongest": null, "kinetic_energy_and_motion": "Se 50%, In 45%"}, {"frequency_cm-1": 46, "symmetry": "B2", "area_percent_of_strongest": null, "kinetic_energy_and_motion": "Se 67%, In 24%"}, {"frequency_cm-1": 64, "symmetry": "A1", "area_percent_of_strongest": 68, "kinetic_energy_and_motion": "Se 77%, Al 18%"}, {"frequency_cm-1": 81, "symmetry": "A1", "area_percent_of_strongest": 100, "kinetic_energy_and_motion": "In 56%, Se 43%"}, {"frequency_cm-1": 82, "symmetry": "A2", "area_percent_of_strongest": 1, "kinetic_energy_and_motion": "Se 64%, Al 19%, In 17%"}, {"frequency_cm-1": 87, "symmetry": "B2", "area_percent_of_strongest": 3, "kinetic_energy_and_motion": "Se 61%, In 26%"}, {"frequency_cm-1": 88, "symmetry": "B1", "area_percent_of_strongest": 9, "kinetic_energy_and_motion": "Se 59%, In 23%, Al 17%"}, {"frequency_cm-1": 90, "symmetry": "A1", "area_percent_of_strongest": 57, "kinetic_energy_and_motion": "Se 72%, In 24%"}, {"frequency_cm-1": 107, "symmetry": "B1", "area_percent_of_strongest": 6, "kinetic_energy_and_motion": "Se 93%"}, {"frequency_cm-1": 110, "symmetry": "A2", "area_percent_of_strongest": 1, "kinetic_energy_and_motion": "Se 99%"}, {"frequency_cm-1": 116, "symmetry": "A1", "area_percent_of_strongest": "<1", "kinetic_energy_and_motion": "Se 78%, In 20%"}, {"frequency_cm-1": 120, "symmetry": "B2", "area_percent_of_strongest": "<1", "kinetic_energy_and_motion": "Se 80%, In 19%"}, {"frequency_cm-1": 139, "symmetry": "B2", "area_percent_of_strongest": "<1", "kinetic_energy_and_motion": "In 51%, Se 48%"}, {"frequency_cm-1": 155, "symmetry": "A1", "area_percent_of_strongest": 3, "kinetic_energy_and_motion": "Se 67%, In 31%"}, {"frequency_cm-1": 173, "symmetry": "B2", "area_percent_of_strongest": "<1", "kinetic_energy_and_motion": "Se 76%, In 24%"}, {"frequency_cm-1": 176, "symmetry": "B1", "area_percent_of_strongest": 11, "kinetic_energy_and_motion": "Se 60%, In 39%"}, {"frequency_cm-1": 177, "symmetry": "A2", "area_percent_of_strongest": 2, "kinetic_energy_and_motion": "Se 63%, In 37%"}, {"frequency_cm-1": 186, "symmetry": "A1", "area_percent_of_strongest": 59, "kinetic_energy_and_motion": "Se 86%"}, {"frequency_cm-1": 186, "symmetry": "B2", "area_percent_of_strongest": 19, "kinetic_energy_and_motion": "Se 92%"}, {"frequency_cm-1": 210, "symmetry": "B2", "area_percent_of_strongest": 1, "kinetic_energy_and_motion": "Se 80%, In 20%"}, {"frequency_cm-1": 212, "symmetry": "A1", "area_percent_of_strongest": 3, "kinetic_energy_and_motion": "Se 78%, In 20%"}, {"frequency_cm-1": 311, "symmetry": "A2", "area_percent_of_strongest": "<1", "kinetic_energy_and_motion": "Al 75%, Se 25%; stretches Al–Se"}, {"frequency_cm-1": 311, "symmetry": "B1", "area_percent_of_strongest": "<1", "kinetic_energy_and_motion": "Al 75%, Se 25%; stretches Al–Se"}, {"frequency_cm-1": 340, "symmetry": "B2", "area_percent_of_strongest": "<1", "kinetic_energy_and_motion": "Al 78%, Se 21%; stretches Al–Se"}, {"frequency_cm-1": 351, "symmetry": "A1", "area_percent_of_strongest": 5, "kinetic_energy_and_motion": "Al 77%, Se 21%; stretches Al–Se"}, {"frequency_cm-1": 388, "symmetry": "A1", "area_percent_of_strongest": 3, "kinetic_energy_and_motion": "Al 84%, Se 15%; stretches Al–Se"}, {"frequency_cm-1": 399, "symmetry": "B2", "area_percent_of_strongest": "<1", "kinetic_energy_and_motion": "Al 85%; stretches Al–Se"}], "optical_modes_by_where_symmetry_allows_them": {"Raman": "5A2", "Raman and infrared": "9A1 + 4B1 + 9B2"}, "mean_electronic_permittivity": 6.73}, "structure": {"cell": {"a": 3.927, "b": 20.327, "c": 6.438}, "sites": [["In", "4a", 0, 0.1652, 0], ["Al", "4a", 0, 0.3828, 0.0633], ["Se", "4a", 0, 0.0638, 0.7053], ["Se", "4a", 0, 0.2784, 0.2465], ["Se", "4a", 0, 0.3973, 0.6995]], "relaxed_in": "r²SCAN+rVV10", "starting_structure": "a calculated one from the Alexandria database"}, "ground_state": {"method": "r²SCAN+rVV10", "program": "dft", "energy_above_hull_meV_per_atom": 8, "magnetic_order": "none"}, "notes_on_the_results": {"notes": ["Its lines under 50 cm⁻¹ aren't counted among the strongest, in the shares or in the efficiencies. They lie close to the laser's own line, and their areas go nearly as the inverse square of an unsure frequency. As calculated, and in percent of the strongest line above 50 cm⁻¹, those areas are 21 at 34 and 2 at 46 cm⁻¹.", "The line at 64 cm⁻¹ is 68% as strong as the strongest, so the calculation's error could make them change places.", "In the vibration at 81 cm⁻¹, with the largest move of an atom taken as 0.1 Å, the first-order changes of length include −0.01 to +0.12 Å for In–Se (2.67 to 2.80 Å long, and changing most at 2.80).", "For the three strongest lines above 50 cm⁻¹, the sites with at least 15% of the kinetic energy are: In (56%) and Se1 (24%) in the A1 line at 81 cm⁻¹; Se1 (42%), Se2 (30%) and Al (18%) in the A1 line at 64 cm⁻¹; Se2 (48%) and Se1 (31%) in the A1 line at 186 cm⁻¹. An element's sites are numbered in the structure's order.", "With a least direct gap of only 1.72 eV in r²SCAN+rVV10, the Raman strengths are rough, and in our test a gap of 1.2 eV gave ZnO the wrong strongest line. They grow fast as a gap narrows, so any error in the gap shows in them, and a laser of 2.33 eV that is near the real gap, or above it, gives other strengths, by resonance.", "Polar modes are given at their transverse frequencies, with only the Raman area that is scattered within about 15 cm⁻¹ of those. Their longitudinal and oblique waves scatter at other frequencies, up to 420 cm⁻¹, and are left out of the lines, the total and the shares.", "The remaining notes are on the crystal's structure and ground state.", "The crystal lies 8 meV per atom above another structure of this formula, one from the Materials Project in space group P6_1."]}, "run_times": {"this_property": ["r²SCAN+rVV10 finite-difference Γ-point phonons with their ground state (10 atoms, 60 k-points): 48 s on 16 vCPUs (AMD EPYC).", "r²SCAN DFPT permittivity and Born charges with their ground state (10 atoms, 60 k-points, further k-points of its own for the field's response): 41 s on 16 vCPUs (AMD EPYC).", "r²SCAN DFPT Raman tensors and χ⁽²⁾ with their ground state (10 atoms, 36 k-points, 576-point k-mesh for the density and further k-points of its own for the field's response): 18 min on 16 vCPUs (Intel Xeon).", "Together these used 5.1 vCPU-hours."]}}